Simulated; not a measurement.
{"formula": "Ca3N2", "space_group": "Ia-3", "property": "surface energy and band edges", "of": {"face": "(2 1 1)", "terminations": ["Ca2N2, with CaN at 0.16 Å beneath it as cut", "CaN, with 3 Ca at 0.71 Å beneath it as cut"]}, "method": {"name": "r²SCAN on a slab, with HSE06 for the band edges that are marked so", "program": "dft", "known_error": "We haven't tested such a face's values against measurement."}, "notes": ["The surface stress is rough: in our test on one face of a metal, it went from 0.8 to 1.9 N/m with the mesh and the thickness.", "The cut parts a slightly buckled plane of atoms, and a face that ends in the whole plane can have very different values.", "The cut breaks 13.8 Ca–N (2.44 to 2.46 Å) bonds per nm², for the two new faces together.", "The slab's two sides differ, so its energy and stress are their means, and any pair of numbers is in the order of the terminations.", "The slab is bare and stoichiometric. A learned potential (PET-OMat) chose its cut and starting positions, from which r²SCAN relaxed it, with its middle held. A reconstruction may have been missed.", "The remaining notes are on the crystal's structure and ground state.", "The gap in r²SCAN is typically 20 to 30% too narrow, by our tests."], "caution": "Some of these results are doubtful; see the notes after them.", "values": {"mean_surface_energy_J_per_m2": 1.11, "ionisation_energy_eV": null, "electron_affinity_eV": null, "mean_tensile_surface_stress_averaged_over_directions_N_per_m": 0.1, "outer_atoms_move_out_from_slab_middle_A": [{"Ca": {"least": -0.2, "greatest": -0.08}, "N": {"least": -2.34, "greatest": -0.31}}, {"N": -1.34, "Ca": -0.12}]}, "structure": {"cell": {"a": 11.402}, "sites": [["Ca", "48e", 0.096, 0.1396, 0.6326], ["N", "8a", 0, 0, 0], ["N", "24d", 0.2893, 0, 0.25]], "relaxed_in": "r²SCAN", "starting_structure": "a calculated one from the Materials Project", "slab": {"atoms": 200, "thickness_A": 23.3, "surface_cell": {"a": 9.87, "b": 16.12, "gamma": 90.0}}}, "ground_state": {"method": "r²SCAN", "program": "dft", "energy_above_hull_meV_per_atom": 0, "magnetic_order": "none"}, "notes_on_the_results": {"notes": ["Once relaxed, the slab seems to have an electric field inside, which tilts its levels from one face to the other. So its levels are unreliable, and aren't given as values.", "Relaxing forms new N–N bonds of 1.49 Å.", "It moves N atoms by up to 2.6 Å, so the values are of a face that has rearranged, and may no longer end as it was cut.", "The slab has no gap, because its faces have states of their own or charge passes between them. Moments or a larger reconstruction could open a gap and lower the energy.", "Another cut of this face gives 1.09 J/m², as the mean of its two sides."]}, "run_times": {"this_property": ["The learned potential PET-OMat, first guess at the structure, which DFT may not use (40 atoms): 12 s on 4 vCPUs (AMD EPYC).", "The learned potential PET-OMat, screening and relaxations of candidate slabs, 4 runs: from 59 s (at most 128 atoms, 1 face) to 7.6 min (at most 200 atoms, 5 faces) on 16 vCPUs, summing to 15 min.", "r²SCAN relaxation in a fixed cell, 7 runs (cell with vacuum): from 44 s (80 atoms, 4 k-points, 5 steps) to 9.0 min (120 atoms, 12 k-points, 6 steps) on 16 vCPUs (AMD EPYC), summing to 27 min.", "r²SCAN relaxation in a fixed cell (240 atoms, 4 k-points, cell with vacuum, 4 steps): 8 s on one H100 GPU.", "r²SCAN relaxation in a fixed cell, 2 runs (200 atoms, 12 k-points, cell with vacuum): 8.1 min (5 steps) and 11 min (6 steps) on 32 vCPUs (AMD EPYC).", "r²SCAN single point, 15 runs: from 31 s (80 atoms, 4 k-points, cell with vacuum) to 18 min (200 atoms, 24 k-points, cell with vacuum) on 16 vCPUs (AMD EPYC), summing to 80 min.", "r²SCAN single point, 4 runs (40 atoms): from 14 s (3×3×3 k-mesh) to 89 s (44 k-points) on 4 vCPUs, summing to 3.9 min.", "r²SCAN single point (120 atoms, 9 k-points, cell with vacuum): 6 s on one H100 GPU.", "r²SCAN single point, 2 runs (200 atoms, 24 k-points, cell with vacuum): 10 to 11 min each on 32 vCPUs (AMD EPYC).", "r²SCAN single point with band energies, 2 runs (cell with vacuum): 5.5 min (120 atoms, 9 k-points, bands at 14 k-points) and 5.9 min (240 atoms, 4 k-points, bands at 6 k-points) on 16 vCPUs.", "r²SCAN single point with band energies (40 atoms, 3×3×3 k-mesh, bands at 1 k-point): 14 s on 4 vCPUs (Intel Xeon Platinum 8488C).", "r²SCAN single point with band energies (200 atoms, 24 k-points, bands at 14 k-points, cell with vacuum): 15 min on 32 vCPUs (AMD EPYC).", "HSE06 single point with band energies (40 atoms, 3×3×3 k-mesh, bands at 1 k-point): 34 s on 32 vCPUs (AMD EPYC).", "HSE06 single point, 4 runs (cell with vacuum): from 2.6 min (80 atoms, 4 k-points) to 24 min (120 atoms, 6 k-points) on 16 vCPUs (AMD EPYC), summing to 52 min.", "Together these used 79 vCPU-hours and 14 s of an H100.", "These runs were for 4 cuts of its faces together."]}}